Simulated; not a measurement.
{"molecule": "V(NtBu)H3", "what": "The cross section and rate for the ionisation of (tert-butylimido)trihydridovanadium by electrons, with its polarisability, in the gas", "formula": "C4H12NV", "ligands": {"NtBu": "tert-butylimido"}, "about": "Each species is calculated as one molecule in vacuum, in its lowest form found. Molecules are chosen to fill series, and some have never been made.", "series": ["The ions of M(NtBu)H3, in the gas", "The ions of V(NtBu)X3, in the gas"], "method": {"structure": "The lowest form found of the neutral, a singlet, from starts that the learned potential OrbMol-v2 proposed. It was relaxed in ωB97X-D3(BJ), in PySCF.", "cross_section": "The binary-encounter-Bethe (BEB) model of Kim and Rudd (Phys. Rev. A 50, 3954), a formula with no fitted constant, on the binding and kinetic energies of Hartree–Fock orbitals from PySCF 2.15.1. Those are in def2-TZVP. The level with the largest share (92%) of the orbital that ωB97X-D3(BJ)'s ion lacks is moved to ωB97M-V's vertical ionisation energy, as is any that lies above that, and the others keep Hartree–Fock's energies, which are often too deep. The rates depend strongly on those levels, so they're rougher than the peak. It's the total over all the ions that a collision gives, but leaves out excitation followed by autoionisation. Orbitals of like energies are listed together. Atoms beyond Ne have that basis uncontracted, and SBKJC core potentials, after Huo and Kim (Chem. Phys. Lett. 319, 576). Ionisation from those cores is left out.", "on_G₀W₀'s_levels": "The same sum, on ωB97X-D3(BJ)'s orbitals in that basis, with their binding energies from PySCF's G₀W₀ (density-fitted, by analytic continuation), and with no level moved. Each estimates a band of the photoelectron spectrum, without spin–orbit coupling, though beyond about 20 eV a real band often breaks up into satellites. Levels that DFT puts deeper than 40 eV only keep DFT's energies, and are marked so. A level's make-up is Löwdin's, in the free atoms' orbitals.", "dipole_and_polarisability": "ωB97M-V without its VV10 term, in PySCF, with all electrons in x2c-TZVPPall and diffuse functions. The polarisability is the electronic part alone, from the dipole in small static fields."}, "checks_against_measurements": ["On 1 measured peak cross section of a transition metal's compound, BEB on Hartree–Fock's levels is off by 0.30 Å² (2.0%), but that is too few to judge. BEB on G₀W₀'s levels is off by 9.7%.", "The rates, and the cross sections away from the peak, aren't checked.", "On 23 measured first photoelectron bands of transition metals' compounds (mostly closed shells), G₀W₀ is off by a mean of 0.25 eV (2.6%) and at most 0.7 eV, which passes the limit of 5% that was set beforehand. Their deeper levels aren't checked.", "On 16 measured polarisabilities (of hydrides, halides, three metallocenes and OsO4), ωB97M-V is off by a mean of 0.31 Å³ (3.6%), which passes the limit of 6% that was set beforehand, as do its trends. It had no case like this one, so this counts as unchecked."], "doubts": ["Some of these results are doubtful; see the notes after them."], "vertical_ionisation_energy_eV": {"ωB97M-V": 9.98, "PBE0-D3(BJ)": 9.83, "r²SCAN-D4": 9.77, "B2GP-PLYP-D3(BJ)": 10.65, "CCSD(T)": 10.39}, "Hartree–Fock_orbitals_[binding_eV,kinetic_eV,electrons]": [[11.1, 47.0, 4, "moved to the ionisation energy"], [12.1, 45.6, 4], [12.7, 20.8, 2], [13.5, 35.1, 4], [14.1, 43.6, 2], [14.2, 28.5, 2], [15.1, 27.5, 4], [16.8, 27.6, 4], [17.3, 36.5, 2], [20.3, 45.8, 2], [25.6, 34.9, 4], [27.1, 49.3, 2], [32.0, 44.3, 2], [58.4, 75.3, 6], [91.2, 41.5, 2], [305.9, 435.9, 8], [424.0, 602.0, 2]], "BEB_cross_section_Å²": {"10 eV": 0.0039, "12 eV": 0.428, "15 eV": 1.92, "20 eV": 5.69, "30 eV": 11.2, "50 eV": 15.8, "70 eV": 16.9, "100 eV": 16.6, "200 eV": 13.3, "500 eV": 7.91, "1000 eV": 4.82}, "its_peak": {"eV": 77, "Å²": 16.9}, "BEB_rate_coefficient_for_Maxwellian_electrons_m³_per_s": {"kT = 2 eV": {"value": 3.1e-16, "with_the_methods'_highest_and_lowest_ionisation_energies": [2.4e-16, 3.4e-16]}, "kT = 3 eV": {"value": 2.8e-15, "with_the_methods'_highest_and_lowest_ionisation_energies": [2.4e-15, 2.9e-15]}, "kT = 5 eV": {"value": 2e-14, "with_the_methods'_highest_and_lowest_ionisation_energies": [1.9e-14, 2.1e-14]}, "kT = 10 eV": {"value": 1.1e-13, "with_the_methods'_highest_and_lowest_ionisation_energies": [1.1e-13, 1.1e-13]}}, "on_G₀W₀'s_levels": {"G₀W₀_levels_[binding_eV,kinetic_eV,electrons,make-up]": [[10.4, 54.0, 4, "44% N 2p, 23% V 3d"], [10.6, 48.8, 4, "56% H 1s, 41% V 3d"], [11.6, 22.5, 2, "57% H 1s, 27% V 4s"], [12.6, 35.5, 4, "59% C 2p, 28% H 1s"], [12.9, 47.7, 2, "42% C 2p, 24% N 2p"], [13.4, 29.2, 2, "57% C 2p, 41% H 1s"], [14.2, 28.2, 4, "57% C 2p, 33% H 1s"], [15.6, 28.4, 4, "65% C 2p, 23% H 1s"], [15.8, 39.0, 2, "48% C 2p"], [18.0, 46.3, 2, "28% C 2p, 22% H 1s"], [22.7, 35.7, 4, "47% C 2s, 32% H 1s"], [23.3, 49.7, 2, "32% N 2s, 26% C 2s"], [27.2, 44.1, 2, "45% C 2s, 25% N 2s"], [49.6, 74.0, 6, "98% V 3p", "DFT's"], [77.1, 40.8, 2, "95% V 3s", "DFT's"], [279.9, 435.5, 8, "99% C 1s", "DFT's"], [392.6, 601.3, 2, "100% N 1s", "DFT's"]], "BEB_cross_section_Å²": {"12 eV": 0.579, "15 eV": 2.62, "20 eV": 6.93, "30 eV": 12.9, "50 eV": 17.7, "70 eV": 18.8, "100 eV": 18.3, "200 eV": 14.7, "500 eV": 8.67, "1000 eV": 5.27}, "its_peak": {"eV": 75, "Å²": 18.8}, "BEB_rate_coefficient_for_Maxwellian_electrons_m³_per_s": {"kT = 2 eV": 3.9e-16, "kT = 3 eV": 3.5e-15, "kT = 5 eV": 2.4e-14, "kT = 10 eV": 1.3e-13}, "agreement": "Its first level, at 10.37 eV, is 4% above ωB97M-V's vertical ionisation energy. Its peak is 11% above that on Hartree–Fock's levels, and its rate at kT = 3 eV is 25% above theirs."}, "in_ωB97M-V": {"dipole_moment_D": 1.38, "mean_polarisability_Å³": 15.3}, "atoms_in_ωB97X-D3(BJ)_Å": "V 0.000 0.000 0.000; C -0.773 -0.876 3.605; C -0.379 0.462 2.967; C -1.490 1.504 3.144; C 0.951 0.973 3.537; N -0.198 0.241 1.547; H 0.015 -1.627 3.442; H -1.708 -1.252 3.165; H -0.920 -0.749 4.689; H -2.430 1.143 2.701; H -1.658 1.700 4.215; H -1.213 2.449 2.652; H 1.242 1.914 3.047; H 0.854 1.153 4.619; H 1.749 0.233 3.373; H 1.202 -1.114 0.040; H -1.499 -0.533 -0.396; H 0.403 1.517 -0.472", "notes_on_the_results": {"doubts": ["ωB97M-V is 0.41 eV from CCSD(T) for the vertical ionisation energy, so the main value is unsure.", "The double hybrid lies 0.67 eV outside the other functionals' range for the vertical ionisation energy. Either side may be wrong, as where one determinant describes a species badly."]}, "run_times": ["ωB97X-D3(BJ) relaxations of a neutral species, with its vibrations, and its single points in four functionals and with spin–orbit coupling, and its ions at that structure, its Hartree–Fock orbitals and its dipole in small fields, in PySCF (18 atoms): 820 s on 8 vCPUs (AMD EPYC).", "ωB97X-D3(BJ) single points of a neutral and its cation, with the neutral's Hartree–Fock orbitals and G0W0 levels, in PySCF (18 atoms): 124 s on 4 vCPUs (AMD EPYC)."]}